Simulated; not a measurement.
{"formula": "Fe6PdPt5", "space_group": "Immm", "property": "magnetocrystalline anisotropy and orbital moments", "method": {"name": "r²SCAN with spin–orbit coupling, in the projected form, by second variation, summed by tetrahedra, without the spins' canting", "program": "dft", "known_error": "On 20 ferromagnetic metals in our tests, given their measured structures and orders, it had the measured easy direction for 16 and the anisotropy constant within a factor of two for 10, but another order can reverse its sign. r²SCAN has no unique form for spins that can tilt. On 60 random magnets with small cells, in the DFT code but with smearing, older PAW data and coarser k-meshes, the spin–orbit part in its multicollinear form, which we trust less, differed from the projected form's by a median of 21%, and had the other sign for 6."}, "notes": ["The anisotropy field is 2K/M, the magnetic hardness is √(K/μ₀M²), and the bound on the energy product is for a coercivity as large as that field.", "With so heavy an element, second variation can be a third off a self-consistent result.", "The anisotropy is for 0 K, and includes the dipolar energy. We haven't tested the orbital moments against measurements.", "An element's sites are numbered as they come in the structure.", "The remaining notes are on the crystal's structure and ground state.", "r²SCAN puts the magnetic metals Cr, Fe and Co too low in energy beside many of their compounds, so one that has been made can seem unstable, most of all where that element is among its competing phases.", "r²SCAN can give a metal moments that are too large, or that the real one lacks, and can choose the wrong order."], "structure": {"cell": {"a": 3.863, "b": 7.441, "c": 11.582}, "sites": [["Fe", "4g", 0, 0.2504, 0], ["Fe", "8l", 0, 0.2497, 0.333], ["Pd", "2b", 0, 0.5, 0.5], ["Pt", "2c", 0.5, 0.5, 0], ["Pt", "4i", 0, 0, 0.1651], ["Pt", "4j", 0.5, 0, 0.3327]], "relaxed_in": "r²SCAN", "starting_structure": "a calculated one from the Alexandria database"}, "values": {"anisotropy_constant_MJ_per_m3": 9.68, "anisotropy_energy_meV_per_magnetic_atom": 1.7, "easy_axis": "b", "direction_is_clear_of_the_k_point_error": true, "anisotropy_field_T": 16, "magnetic_hardness_parameter": 2.32, "bound_on_the_energy_product_kJ_per_m3": 448, "spin_magnetisation_T": 1.5, "orbital_moments_μB": {"spins along b": {"Fe1": 0.066, "Fe2": 0.068, "Pd": 0.008, "Pt1": 0.078, "Pt2": 0.094, "Pt3": 0.075}, "spins along c": {"Fe1": 0.069, "Fe2": 0.07, "Pd": 0.019, "Pt1": 0.09, "Pt2": 0.094, "Pt3": 0.082}}}, "ground_state": {"method": "r²SCAN", "program": "dft", "energy_above_hull_meV_per_atom": 1, "magnetic_order": "ferromagnetic"}, "notes_on_the_results": {"notes": ["Spin–orbit coupling is added to the collinear state by second variation. In r²SCAN the spin moments within atomic spheres are Fe1 3.30, Fe2 3.29, Pd 0.36, Pt1 0.43, Pt2 0.43, Pt3 0.41 μB. The magnetic atoms are taken to be those of Fe1 and Fe2.", "The easiest direction is b. Spins along c cost 1.68 meV per magnetic atom more, and along a, the hardest, 1.68. The barrier between the first two is K = 9.68 MJ/m³, to within about 0.23 from the k-points and how they are summed.", "In meV per magnetic atom, the energy along c less that along b is made of +1.71 from spin–orbit coupling in second variation with smearing, +0.01 from removing the smearing and −0.04 from the dipolar fields between the atoms (without a sample's shape). Half the change in each element's spin–orbit energy is Fe −0.32, Pd +0.04, Pt +1.87. That splits what two elements cause together equally between them, and would add up to the first part if second order were exact.", "Orbital moments are means over a site's atoms, projected on orthogonalised (Löwdin) atomic orbitals, in second variation, and positive where parallel to the atom's spin.", "The dipolar part is summed over the spin density of the run without spin–orbit coupling. It leaves out each atom's field on itself, taking an atom to be all the points that lie nearest to it.", "In its projected form, r²SCAN sees the spin density only along the direction that is being tested, so a tilt of the spins away from that direction has no exchange field. Symmetry lets the spins cant when they lie along some of these directions. The projected form leaves out the energy of that canting, which can exceed the whole anisotropy, and reverse its sign.", "The finest k-mesh has 3,000 points. The directions' energies are summed on it by tetrahedra, which have no smearing but converge more slowly with the k-mesh. The density, the spin and orbital moments and the elements' shares have a Gaussian smearing of 0.1 eV. The PAW data and the cutoff, of 627 eV, are the defaults of the DFT code."]}, "run_times": {"this_property": ["r²SCAN single point (12 atoms, 375 k-points, spin-polarised): 52 s on 8 vCPUs (Intel Xeon).", "NumPy and SciPy, dipolar sum over the spin density: 7 s on 8 vCPUs (Intel Xeon).", "r²SCAN single point with force-theorem magnetic anisotropy, continued from the converged state (12 atoms, 375 k-points, 3,000-point k-mesh for the non-self-consistent bands, spin-polarised): 12 min on 8 vCPUs (Intel Xeon).", "Together these used 1.8 vCPU-hours."]}}